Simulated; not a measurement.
{"formula": "NaYGeO4", "space_group": "Pnma", "property": "effective masses", "method": {"name": "r²SCAN without spin–orbit coupling or phonons, as the bare bands' conductivity masses, averaged over each edge's carriers at 300 K", "program": "The DFT code and BoltzTraP2 26.3.1", "known_error": "We have no test on bands as narrow as its holes', whose masses depend strongly on the functional, and whose real carriers often hop as small polarons, while in our tests the electrons' masses of 12 semiconductors were 8% off HSE06's."}, "notes": ["A carrier's mass is the harmonic mean over directions.", "The distance to the next band is the least at one k-point, among the states within 0.1 eV of the edge.", "Values are capped at 50 mₑ. A heavier mass is only rough, and the interpolation's noise can make it far too light.", "Coordinates of k are in the reciprocal axes of the conventional cell.", "The remaining notes are on the crystal's structure and ground state.", "The gap in r²SCAN is typically 20 to 30% too narrow, by our tests."], "values": {"electron_mass_mₑ": 0.46, "electron_masses_by_direction_mₑ": {"along a": 0.44, "along c": 0.47, "along b": 0.48}, "electron_density_of_states_mass_mₑ": 0.46, "effective_density_of_conduction_states_at_300_K_per_cm3": 7.7e+18, "conduction_bottom_at": "Γ", "distance_to_the_next_conduction_band_eV": 1.12, "hole_mass_mₑ": 3.4, "hole_masses_by_direction_mₑ": {"along b": 1.5, "along c": 4.8, "along a": "over 50"}, "hole_density_of_states_mass_mₑ": 6.7, "effective_density_of_valence_states_at_300_K_per_cm3": 4.4e+20, "valence_top_at": "zone-boundary point k = (0.5, 0, 0.5)", "distance_to_the_next_valence_band_eV": 0.0}, "structure": {"cell": {"a": 11.407, "b": 6.445, "c": 5.262}, "sites": [["Na", "4a", 0, 0, 0], ["Y", "4c", 0.2226, 0.25, 0.4979], ["Ge", "4c", 0.4037, 0.25, 0.0569], ["O", "4c", 0.0461, 0.25, 0.3226], ["O", "4c", 0.3906, 0.25, 0.7297], ["O", "8d", 0.1726, 0.5423, 0.7098]], "relaxed_in": "r²SCAN", "starting_structure": "a calculated one from the Materials Project"}, "ground_state": {"method": "r²SCAN", "program": "dft", "energy_above_hull_meV_per_atom": 0, "magnetic_order": "none"}, "notes_on_the_results": {"notes": ["Holes, whose edge lies at the zone-boundary point k = (0.5, 0, 0.5): 1.49 mₑ along b, 4.80 along c and 120 along a, with a harmonic mean of 3.38. Their density-of-states mass, with all bands and valleys, is 6.74 mₑ. Two bands meet at the edge."]}, "run_times": {"this_property": ["r²SCAN single point with band energies, 6 runs (28 atoms, 24 k-points): from 12 s (bands at 36 k-points) to 40 s (bands at 320 k-points) on 16 vCPUs (AMD EPYC), summing to 2.5 min.", "BoltzTraP2, band interpolation and Boltzmann transport (28 atoms, 9 bands, 443 irreducible k-points): 13 s on 4 vCPUs (AMD EPYC).", "Together these used 40 vCPU-minutes."]}}